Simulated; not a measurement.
{"formula": "Ba2NiIr3Sn4", "space_group": "P-4m2", "property": "orbital make-up of the electronic states", "method": {"name": "r²SCAN, with Löwdin's projections of the states", "program": "our DFT code", "known_error": "In our tests on 61 crystals, our DFT code and VASP agreed within 0.05 eV on a centre and 1 point on a share nine times in ten, but another choice of orbitals often changes a share by 10 to 60% of itself, and typically moves a centre by 0.1 eV, or by 0.3 for an early metal's d and 0.7 for a metal's p."}, "notes": ["Our DFT code projects the states on free atoms' orbitals, made orthogonal by Löwdin's method, and our own script averages over energy, so counts and shares are approximate.", "A shell's centre is the mean energy of the middle 80% of its filled states, over all its element's atoms, and its marks are the means around their 10% and 90% points. Its count includes its share of the bonds, so a formally empty shell has one too.", "Energies are from the Fermi level, and states are counted down to −12 eV, or −17 for Ba 5p, Sn 5s and Sn 5p. A shell may have gaps between its marks, so its centre is a mean and needn't be a level. Weight in a distant band can pull a mark far out, and the centre too.", "Densities of states are of both spins, and are converged to about 5%, except beside narrow peaks and in dips. Those at the Fermi level are averaged over about 0.1 eV, so beside a steep edge they take in its tail.", "The rest of the states lies in shells that aren't named, such as most elements' outer s, or in no orbital, as between the atoms. Most metals' empty p shells aren't projected on, so their neighbours' counts and shares take in part of that weight.", "The empty d shell of Ba is projected on for the shares, and not for the counts.", "The d shell of Ba is wide enough to take in part of the neighbours' states, so its weight at the Fermi level can be too high.", "These states are calculated without spin–orbit coupling, which would split Ba 5p, Ir 5d and Sn 5p."], "values": {"filled_shells": {"Ba 5p": {"electrons_per_atom": 6.0, "centre_eV": -13.25, "lower_mark_eV": -13.4, "upper_mark_eV": -12.2}, "Ni 3d": {"electrons_per_atom": 9.0, "centre_eV": -1.54, "lower_mark_eV": -2.4, "upper_mark_eV": -0.8}, "Ir 5d": {"electrons_per_atom": 8.3, "centre_eV": -2.33, "lower_mark_eV": -4.0, "upper_mark_eV": -1.0}, "Sn 5s": {"electrons_per_atom": 1.5, "centre_eV": -7.73, "lower_mark_eV": -9.3, "upper_mark_eV": -3.2}, "Sn 5p": {"electrons_per_atom": 2.9, "centre_eV": -3.16, "lower_mark_eV": -6.4, "upper_mark_eV": -0.6}}, "states_at_the_fermi_level_per_eV_per_atom": 0.74, "mean_states_per_eV_per_atom_in_ranges_from_the_fermi_level": {"−1.5 to 0 eV": 0.85, "−0.3 to 0 eV": 0.71, "0 to 0.3 eV": 0.69, "0 to 1.5 eV": 0.51}, "shares_at_the_fermi_level_percent": {"Ir 5d": 33, "Sn 5p": 29, "Ba 5d": 15, "Ni 3d": 12, "Sn 5s": 4, "the rest": 8}, "states_at_the_fermi_level_per_eV_per_atom_of_its_element": {"Ba 5d": 0.56, "Ni 3d": 0.87, "Ir 5d": 0.8, "Sn 5s": 0.065, "Sn 5p": 0.54}}, "structure": {"cell": {"a": 4.664, "c": 10.668}, "sites": [["Ba", "2g", 0, 0.5, 0.2428], ["Ni", "1a", 0, 0, 0], ["Ir", "1b", 0.5, 0.5, 0], ["Ir", "2g", 0, 0.5, 0.6282], ["Sn", "1c", 0.5, 0.5, 0.5], ["Sn", "1d", 0, 0, 0.5], ["Sn", "2g", 0, 0.5, 0.8827]], "relaxed_in": "r²SCAN", "starting_structure": "a calculated one from the Alexandria database"}, "ground_state": {"method": "r²SCAN", "program": "our DFT code", "energy_above_hull_meV_per_atom": 55, "magnetic_order": "none"}, "notes_on_the_results": {"notes": ["Within 1.5 eV of the Fermi level the density of states, per eV and atom and averaged over about 0.1 eV, is highest (1.94) at −1.40 eV. It stays above half of that from −2.23 to −1.18 eV, which reaches beyond those 1.5 eV. Within 1.5 eV of the Fermi level it is lowest (0.36) at the upper end of that range."]}, "run_times": {"this_property": ["Our DFT code, r²SCAN single point with density of states, 2 runs (10 atoms, 256 k-points, 1,176-point k-mesh for the density of states): 38 to 40 s each on 16 vCPUs (AMD EPYC).", "Of these, the runs added for the analysis of the shells (methods run: r²SCAN) used 10 vCPU-minutes.", "Of these, the runs added for the analysis of the Fermi level (methods run: r²SCAN) used 11 vCPU-minutes.", "A calculation may also rest on runs that weren't added for it."]}}